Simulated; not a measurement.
{"subject": "A step of wet etching: the Ge–H bond of Ge(SiH₃)₃–H, attacked in water by HF₂⁻, with 3 further water molecules", "context": "The cluster is a free molecule that stands for one site of SiGe, with no lattice to hold it. The etchant is met in buffered and dilute HF. Clusters and etchants are crossed systematically, so this needn't be a workable etch, and one step's rate isn't a film's etch rate.", "cluster_smiles": "[SiH3][Ge:1]([SiH3])([SiH3])[H:2]", "etchant_smiles": "[F-:3].F", "numbered_atoms": "1 is the centre, 2 leaves it, and 3 or an atom like it attacks. Protons on N, O, S and halogens are free to move, so the names are of the starting forms.", "total_charge": -1, "method": {"search": "A learned potential (OrbMol-v2), with a correction for the solvent that we fitted to DFT, searched at random for the complexes, intermediates and saddles, with protons passing directly or by way of the other molecules. It kept only paths on which the named etchant breaks the named bond, though a water may bind the centre too, and which leave the cluster's other bonds whole. So an attack by another of the molecules, on another bond or on a capping group may be faster. Most of that search ran on a quicker network that we taught to copy the potential, which then refined the lowest. All structures are closed shells, so no path by way of radicals, or of the solid's own electrons and holes, was searched.", "structures_and_vibrations": "B3LYP-D4 in PySCF, in a C-PCM continuum of water with SMD's radii (but at least 2 Å for metals), then converged the lowest candidates, followed each saddle downhill to both its ends by relaxations in short steps, and gave the vibrations, by differences of its forces. Its basis is def2-SVP on H to F, and def2-TZVP on heavier atoms without the main groups' f functions, with diffuse functions on N, chalcogens and halogens. Every structure, vibration and energy here is from DFT or beyond. ", "energies": "Final energies are single points by PySCF, in the def2-TZVPD basis with density fitting, in SMD's continuum of water at 25 °C, with SMD18's radii for Br and I and at least 2 Å for each metal. Elements past Kr have def2's scalar-relativistic core potentials, and there is no other relativity, no spin–orbit coupling and no counterpoise correction. The second continuum is C-PCM, with 1.2 times the van der Waals radii (1.32 Å for H, and at least 2.4 Å for metals) and no surface tensions. The values in a vacuum are on the same structures. There most ions with two or more negative charges don't bind their last electrons, which only the basis holds in. CCSD(T) is a composite estimate of its basis limit in a vacuum, with ωB97M-V's solvation energy added: Hartree–Fock in quadruple zeta, MP2's correlation extrapolated from triple and quadruple zeta (both by PySCF), and Psi4's DLPNO-CCSD(T) less its local MP2 in triple zeta, with its normal cut-offs, but for a tight one on pairs and looser ones on triples. The bases are jun-cc-pV(n+d)Z for H, B to F and Al to Cl, cc-pwCVnZ for the d block, and aug-cc-pwCVnZ less its highest diffuse shell for the heavier p block, with core potentials from Cu on. The d block's outer cores and the heavier p block's d shells are correlated, and other cores are frozen. On 14 small reactions of ours, the local approximation was 0.014 eV (0.6% of their mean size) from canonical CCSD(T) on average, and at most 0.04 eV (3%), and bound every complex a little too weakly.", "charges_and_bond_orders": "Charges, Wiberg's bond orders (both in intrinsic atomic orbitals) and frontier levels are ωB97M-V's in SMD. Atoms are numbered by their lines in that point's own structure, and angles are in degrees.", "free_energies": "A free energy adds to each method's energy the zero-point and thermal terms of a rigid rotor and harmonic oscillator, with Grimme's free-rotor entropy for soft modes, at 1 mol/L. Each state is the lowest arrangement that was found for it, with no symmetry number or entropy of conformers, so values are for one bond. Changes of conformer and of hydrogen bonds, the moves of protons away from an intermediate's centre or within the reactants' and products' complexes, and a metal's uptake of water are all taken to be fast.", "barriers_and_rates": "The barrier is the largest rise in free energy along the path, from the separate reactants, their complex, or any intermediate that is reached before that rise's top. B3LYP-D4, with estimated thermal terms, judges which minima off the path are so reached. But where such a minimum seemed deep enough to raise the barrier, and its way in lay within about 30 kJ/mol of that top, ωB97M-V at 25 °C settles it for all methods. Every method's barrier is along the path that is lowest by ωB97M-V, which needn't be its own lowest. Rates are Eyring's, with no tunnelling or recrossing. The continuum is that of pure water at 25 °C at every temperature, which is a rough stand-in for a hot or concentrated bath, and its own entropy is counted in the energy. Bringing molecules together costs a gas's entropy here, so a barrier from the separate reactants probably grows too fast with temperature, by roughly 15 kJ/mol in 100 K, and these rates give no reliable activation energy."}, "known_errors": "These calculations missed their check against measurements, in every method. On 31 measured rates of molecules in water, ωB97M-V's barriers are 13 kJ/mol (17%) off on average, which is over a hundredfold in rate. It orders 49 of 53 clearly different pairs of molecules' rates rightly, but its differences are about as far off as the measured ones are large. Against 19 etch rates of Si, Ge and their compounds, each taken as one site's barrier, it's 27 kJ/mol (30%) off, and orders only 16 of 21 clear pairs rightly, so it doesn't predict selectivities. Its 22 activation energies are 30 kJ/mol (51%) too low on average. No molecule tested an oxidation, fluoride's attack on Si, or any bond of Si or Ge but Si–O, and nothing tested HfO₂, ZrO₂, a low-k film or any III–V compound but AlN. For bonds of Ge, ωB97M-V rightly makes SiGe slower than Si in TMAH, but with a barrier 40 kJ/mol (46%) too high. That of Ge in H₂O₂ is 57 (83%) too high, which wrongly makes it slower than Si there, though it really etches far faster. In our own tests, three new searches in place of the one, with an earlier and less thorough way of following them up, moved 102 barriers by 4 kJ/mol (6%) on average, 13 of them by over 10, and by at most 26. Converging and vibrating the structures again in a triple-zeta basis on every atom moved 21 smaller cases' barriers by 1.2 kJ/mol (1.4%) on average, and by at most 4. The forces leave out the grid's response. Adding it, on a finer grid, moved 34 structures' free energies by 0.3 kJ/mol on average (0.4% of a typical barrier), and by at most 3.", "separate_reactants": {"about": "The zero of every level is the cluster alone at 1 mol/L, and the etchant together with its waters at 1 mol/L, each in the continuum. The etchant's waters are arranged as in a further search, for forms with fewer hydrogen bonds, whose softer vibrations lower the free energy. ", "cluster": {"centre": "Ge2", "centre's_charge": -0.13, "centre's_neighbours": [{"atoms": "Ge2–H8", "group": "H, which leaves", "length_ang": 1.547, "bond_order": 0.97, "charge": -0.05}, {"atoms": "Ge2–Si1", "group": "SiH₃", "length_ang": 2.391, "bond_order": 0.99, "charge": 0.45, "angle_from_the_leaving_atom": 108}, {"atoms": "Ge2–Si3", "group": "SiH₃", "length_ang": 2.391, "bond_order": 0.99, "charge": 0.45, "angle_from_the_leaving_atom": 109}, {"atoms": "Ge2–Si4", "group": "SiH₃", "length_ang": 2.391, "bond_order": 0.99, "charge": 0.45, "angle_from_the_leaving_atom": 108}], "highest_filled_eV": -9.609, "lowest_empty_eV": 1.008}, "etchant_with_its_waters": {"molecules": "HF₂⁻ + 3 H₂O", "highest_filled_eV": -11.33, "imaginary_modes_counted_as_real_per_cm": ["52i"]}}, "mechanism": "direct: no adduct of the new group was found to lie on the path", "lowest_path_found": [{"point": "the reactants' complex", "molecules": "GeSi₃H₁₀ + HF₂⁻ + 3 H₂O", "free_energy_at_25_C_kJ_per_mol": {"ωB97M-V": 39.7, "PBE0-D3(BJ)": 38.0, "r²SCAN-D4": 36.0, "LC-ωPBE-D3(BJ)": 39.9, "ωB97M-V in C-PCM": 40.6}, "energy_without_thermal_terms_by_ωB97M-V_kJ_per_mol": -24.3, "centre": "Ge2", "centre's_charge": -0.13, "centre's_neighbours": [{"atoms": "Ge2–H5", "group": "H, which leaves", "length_ang": 1.541, "bond_order": 0.96, "charge": -0.05}, {"atoms": "Ge2–Si1", "group": "SiH₃", "length_ang": 2.39, "bond_order": 0.99, "charge": 0.44, "angle_from_the_leaving_atom": 109}, {"atoms": "Ge2–Si3", "group": "SiH₃", "length_ang": 2.391, "bond_order": 0.99, "charge": 0.45, "angle_from_the_leaving_atom": 109}, {"atoms": "Ge2–Si4", "group": "SiH₃", "length_ang": 2.39, "bond_order": 0.99, "charge": 0.44, "angle_from_the_leaving_atom": 110}]}, {"point": "saddle 1", "what": "Between the two ends of its descents, Ge2–F6 forms, Ge2–H5 breaks and H20 moves from F7 to H5.", "unstable_mode_per_cm": "435i", "that_mode_mostly_changes": ["F7–H20", "H5–H20", "Ge2–H5"], "free_energy_at_25_C_kJ_per_mol": {"ωB97M-V": 148.7, "PBE0-D3(BJ)": 148.3, "r²SCAN-D4": 133.4, "LC-ωPBE-D3(BJ)": 157.7, "ωB97M-V in C-PCM": 149.1}, "energy_without_thermal_terms_by_ωB97M-V_kJ_per_mol": 82.4, "centre": "Ge2", "centre's_charge": 0.2, "centre's_neighbours": [{"atoms": "Ge2–H5", "group": "H₂, which leaves", "length_ang": 1.953, "bond_order": 0.33, "charge": -0.25}, {"atoms": "Ge2–Si1", "group": "SiH₃", "length_ang": 2.393, "bond_order": 0.97, "charge": 0.46, "angle_from_the_leaving_atom": 87}, {"atoms": "Ge2–Si3", "group": "SiH₃", "length_ang": 2.391, "bond_order": 0.97, "charge": 0.45, "angle_from_the_leaving_atom": 86}, {"atoms": "Ge2–Si4", "group": "SiH₃", "length_ang": 2.391, "bond_order": 0.97, "charge": 0.45, "angle_from_the_leaving_atom": 92}, {"atoms": "Ge2–F6", "group": "F", "length_ang": 2.014, "bond_order": 0.34, "charge": -0.66, "hydrogen_bonds_accepted": 1, "angle_from_the_leaving_atom": 177}], "other_changing_bonds": [{"atoms": "H5–H20", "length_ang": 0.99, "bond_order": 0.45}, {"atoms": "F7–H20", "length_ang": 1.183, "bond_order": 0.36}]}, {"point": "the products' complex", "molecules": "GeSi₃H₉F₂⁻ + H₂ + 3 H₂O", "free_energy_at_25_C_kJ_per_mol": {"ωB97M-V": 32.1, "PBE0-D3(BJ)": 50.9, "r²SCAN-D4": 32.8, "LC-ωPBE-D3(BJ)": 45.4, "ωB97M-V in C-PCM": 32.1}, "energy_without_thermal_terms_by_ωB97M-V_kJ_per_mol": -17.6, "centre": "Ge2", "centre's_charge": 0.39, "centre's_neighbours": [{"atoms": "Ge2–H5", "group": "H₂, which leaves", "length_ang": 3.731, "bond_order": 0, "charge": 0.0}, {"atoms": "Ge2–Si1", "group": "SiH₃", "length_ang": 2.389, "bond_order": 0.97, "charge": 0.44}, {"atoms": "Ge2–Si3", "group": "SiH₃", "length_ang": 2.39, "bond_order": 0.97, "charge": 0.44}, {"atoms": "Ge2–Si4", "group": "SiH₃", "length_ang": 2.387, "bond_order": 0.97, "charge": 0.44}, {"atoms": "Ge2–F6", "group": "F", "length_ang": 2.314, "bond_order": 0.18, "charge": -0.66, "hydrogen_bonds_accepted": 2}, {"atoms": "Ge2–F7", "group": "F", "length_ang": 1.904, "bond_order": 0.46, "charge": -0.67, "hydrogen_bonds_accepted": 0}]}], "barrier": {"at_25_C_kJ_per_mol": {"ωB97M-V": 148.7, "PBE0-D3(BJ)": 148.3, "r²SCAN-D4": 133.4, "LC-ωPBE-D3(BJ)": 157.7, "ωB97M-V in C-PCM": 149.1}, "range_over_the_methods_kJ_per_mol": 24.3, "that_range_as_percent_of_ωB97M-V's_barrier": 16, "by_ωB97M-V_it_runs": "from the separate reactants to saddle 1", "its_parts_by_ωB97M-V_kJ_per_mol": {"energy_in_a_vacuum": 50.5, "the_continuum": 31.9, "zero_point_energy": 4.3, "thermal_enthalpy": -3.5, "minus_T_times_entropy": 65.5}, "the_same_rise_by_the_structures'_B3LYP-D4_kJ_per_mol": 148.8}, "rates": [{"celsius": 25, "barrier_by_ωB97M-V_kJ_per_mol": 148.7, "log10_of_the_rate_per_second_with_1_mol_per_L_of_etchant": {"ωB97M-V": -13.3, "PBE0-D3(BJ)": -13.2, "r²SCAN-D4": -10.6, "LC-ωPBE-D3(BJ)": -14.8, "ωB97M-V in C-PCM": -13.3}, "log10_of_the_dilute_rate_constant_from_the_separate_reactants_by_ωB97M-V_L_per_mol_s": -13.3}, {"celsius": 80, "barrier_by_ωB97M-V_kJ_per_mol": 160.1, "log10_of_the_rate_per_second_with_1_mol_per_L_of_etchant": {"ωB97M-V": -10.8, "PBE0-D3(BJ)": -10.7, "r²SCAN-D4": -8.5, "LC-ωPBE-D3(BJ)": -12.1, "ωB97M-V in C-PCM": -10.9}}], "net_reaction": {"about": "That bond's reaction with the neutral reagent, between separate molecules in the continuum with no explicit water, each at 1 mol/L but for water, which is pure. Against eight measured equilibria, ωB97M-V's net reactions are 28 kJ/mol (109%) too favourable for the four in which HF replaces a borate's OH, and 6 (47%) off on average for the rest. Against the NBS tables (Wagman et al., J. Phys. Chem. Ref. Data 11, Suppl. 2, 1982), ωB97M-V in SMD hydrates a lone HF 14 kJ/mol (43%) too weakly, and a water 4 kJ/mol (16%) too strongly, which by itself makes the side with HF too high.", "smiles": "F + [SiH3][GeH]([SiH3])[SiH3] >> [F][Ge]([SiH3])([SiH3])[SiH3] + [H][H]", "free_energy_at_25_C_kJ_per_mol": {"ωB97M-V": -15.0, "PBE0-D3(BJ)": -6.5, "r²SCAN-D4": -20.0, "LC-ωPBE-D3(BJ)": -8.9, "CCSD(T)": -5.6, "ωB97M-V in C-PCM": -17.6}, "energy_without_thermal_terms_by_ωB97M-V_kJ_per_mol": -9.3}, "other_saddles_or_held_points": {"about": "These are the structures' own B3LYP-D4 energies, with no thermal terms, above the reactants' complex. None is on the paths above.", "list": [{"between": ["the products' complex", "a side reaction's product"], "is_a_saddle": true, "energy_kJ_per_mol": 102.6, "changing_bonds_ang": ["Ge–H 1.96", "Ge–F 2.00", "H–H 1.01", "F–H 1.16"]}]}, "starts_in_the_search": 10246, "series": ["Ge–H, with H or SiH₃ on the centre, in which what changes is the number of SiH₃ groups on the centre", "Ge–H, with OH or SiH₃ on the centre, in which what changes is the number of SiH₃ groups on the centre", "Ge–H, with F or SiH₃ on the centre, in which what changes is the number of SiH₃ groups on the centre", "Ge–H, with SiH₃ or GeH₃ on the centre, in which what changes is the number of GeH₃ groups on the centre", "M–H with three M′H₃ groups, in which what changes is the elements M and M′", "Ge(SiH₃)₃–H with each etchant"], "structures_ang": {"the separate cluster": ["Si 1.517 1.681 0.146", "Ge -0.335 0.299 -0.470", "Si 0.434 -1.801 -1.315", "Si -1.781 -0.033 1.405", "H 1.044 3.000 0.644", "H 2.298 1.022 1.225", "H 2.415 1.908 -1.017", "H -1.134 1.016 -1.584", "H 1.203 -2.516 -0.263", "H -0.711 -2.656 -1.726", "H 1.320 -1.600 -2.492", "H -2.950 -0.870 1.029", "H -2.279 1.270 1.921", "H -1.041 -0.719 2.496"], "the reactants' complex": ["Si 0.953 -0.474 -2.488", "Ge 1.271 -0.258 -0.129", "Si 3.449 0.624 0.309", "Si 1.043 -2.388 0.931", "H 0.224 0.716 0.443", "F -1.593 3.106 0.607", "F -1.430 2.033 2.618", "O -2.558 -0.976 -0.361", "O -2.040 -0.624 2.376", "O -2.128 1.509 -1.425", "H 0.978 0.856 -3.152", "H 2.047 -1.303 -3.059", "H -0.342 -1.135 -2.794", "H 4.485 -0.293 -0.234", "H 3.620 1.955 -0.331", "H 3.677 0.774 1.771", "H 2.135 -3.284 0.465", "H -0.257 -3.022 0.590", "H 1.142 -2.261 2.409", "H -1.504 2.558 1.638", "H -2.392 -0.093 -0.777", "H -1.913 -1.571 -0.771", "H -2.197 -0.758 1.415", "H -1.805 0.324 2.460", "H -1.936 2.128 -0.673", "H -2.930 1.858 -1.841"], "saddle 1": ["Si 2.249 -1.945 2.042", "Ge 0.707 -0.653 0.747", "Si -0.702 -1.869 -0.755", "Si 0.850 1.727 0.922", "H 2.027 -0.695 -0.692", "F -0.587 -0.679 2.289", "F 1.777 0.370 -2.570", "O -2.690 1.198 -1.064", "O -0.429 1.864 -2.481", "O -2.923 0.508 1.644", "H 3.488 -2.284 1.295", "H 1.593 -3.211 2.467", "H 2.625 -1.185 3.263", "H -0.880 -1.157 -2.042", "H -0.039 -3.172 -1.032", "H -2.032 -2.136 -0.153", "H 1.792 2.317 -0.061", "H -0.483 2.354 0.759", "H 1.343 2.036 2.291", "H 1.901 -0.205 -1.543", "H -3.130 0.537 -1.619", "H -1.845 1.399 -1.533", "H -0.126 2.760 -2.274", "H 0.392 1.314 -2.505", "H -2.793 0.741 0.699", "H -2.085 0.065 1.907"], "the products' complex": ["Si -1.653 -1.159 -1.807", "Ge -1.400 0.239 0.113", "Si -0.214 2.293 -0.180", "Si -1.290 -0.813 2.253", "H -3.587 -2.754 0.541", "F 0.750 -0.609 0.003", "F -3.168 0.939 0.216", "O 2.592 0.138 1.700", "O 3.983 1.249 -0.490", "O 2.258 -0.292 -2.106", "H -1.294 -2.562 -1.477", "H -3.052 -1.138 -2.313", "H -0.761 -0.690 -2.899", "H 0.733 2.508 0.945", "H -1.150 3.449 -0.227", "H 0.556 2.267 -1.449", "H -0.967 -2.256 2.103", "H -2.582 -0.694 2.981", "H -0.232 -0.177 3.080", "H -3.973 -2.097 0.532", "H 1.856 -0.155 1.098", "H 2.187 0.802 2.277", "H 3.579 0.945 0.353", "H 3.447 0.776 -1.165", "H 1.742 0.220 -2.746", "H 1.642 -0.429 -1.336"]}, "run_times": ["search by a learned potential (OrbMol-v2) plus a model of solvation (26 atoms): 900 s on 32 vCPUs (AMD EPYC).", "convergence of saddles, with the descents to their ends, by B3LYP-D4 in C-PCM water, in PySCF (26 atoms): 1,169 s on 8 vCPUs (AMD EPYC).", "relaxation of the lowest candidates by B3LYP-D4 in C-PCM water, in PySCF, 2 runs (26 atoms): 419 to 444 s each on 8 vCPUs (AMD EPYC).", "vibrations by B3LYP-D4 in C-PCM water, in PySCF, 5 runs (14 to 26 atoms): 105 to 1,008 s each on 16 vCPUs (AMD EPYC, Intel Xeon).", "search by a learned potential (OrbMol-v2) plus a model of solvation, 3 runs (12 to 14 atoms): 23 to 333 s each on 16 vCPUs (AMD EPYC).", "relaxation of the lowest candidates by B3LYP-D4 in C-PCM water, in PySCF, 5 runs (2 to 14 atoms): 12 to 122 s each on 4 vCPUs (AMD EPYC).", "vibrations by B3LYP-D4 in C-PCM water, in PySCF, 3 runs (2 to 12 atoms): 4 to 189 s each on 4 vCPUs (AMD EPYC).", "search by a learned potential (OrbMol-v2) plus a model of solvation, 2 runs (2 atoms): 11 to 13 s each on 4 vCPUs (AMD EPYC).", "def2-TZVPD single points in PySCF, in four functionals in SMD water, and in ωB97M-V also in C-PCM and a vacuum, 8 runs (2 to 26 atoms): 5 to 868 s each on 4 vCPUs (AMD EPYC, Intel Xeon)."]}